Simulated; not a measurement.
{"formula": "DyCr2Ge2", "space_group": "I4/mmm", "property": "Bader charges", "method": {"name": "r²SCAN, with Bader's analysis of the density", "program": "our DFT code", "known_error": "In our tests on ten compounds of lanthanides with 4f in the core, our DFT code's charge on the lanthanide was 0.03 to 0.08 e higher than VASP's, and no other element's differed by more."}, "notes": ["A Bader charge is not an oxidation state: in a salt it's usually smaller, and in an alloy it also counts how the atoms share the space.", "Our own script averages the atoms' charges, and gives any maximum of the density on a bond between two like atoms of a non-metal or metalloid to those atoms.", "Electrons between the atoms, as in an electride, count as an atom's unless the density has a maximum there.", "The remaining notes are on the crystal's structure and ground state.", "Dy is calculated as trivalent, with its 4f electrons held in the core, so their moment and levels are left out. Its PAW file is pslibrary's, regenerated with an added f projector that was set by agreement with VASP.", "r²SCAN can give a metal moments that are too large, or that the real one lacks, and can choose the wrong order.", "r²SCAN's large moments on Cr made several metals' volumes over 5% too large in our tests."], "values": {"mean_charges_e": {"Dy": 1.58, "Cr": 0.48, "Ge": -1.27}, "mean_basin_volumes_Å3": {"Dy": 17.1, "Cr": 13.9, "Ge": 22.4}}, "structure": {"cell": {"a": 4.034, "c": 11.024}, "sites": [["Dy", "2a", 0, 0, 0], ["Cr", "4d", 0, 0.5, 0.25], ["Ge", "4e", 0, 0, 0.3882]], "relaxed_in": "r²SCAN", "starting_structure": "a calculated one from the Materials Project"}, "ground_state": {"method": "r²SCAN", "program": "our DFT code", "energy_above_hull_meV_per_atom": 0, "magnetic_order_without_4f_moments": "antiferromagnetic"}, "run_times": {"this_property": ["Our DFT code, r²SCAN single point with Bader charges (5 atoms, 972 k-points, spin-polarised): 58 s on 4 vCPUs (AMD EPYC)."]}}